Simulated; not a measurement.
{"material": "amorphous In₆₈Ga₃₂ oxide", "nominal_atomic_percent": {"Ga": 12.8, "In": 27.2, "O": 60.0}, "how_its_cells_were_made": "The learned potential PET-MAD-S 1.6 cooled 6 melts of about 100 atoms (starting temperature 3200 to 3800 K) at 72 to 250 K/ps, with its pressure corrected to DFT's, to 45% of their starting temperature, and then to 300 K in a few ps. VASP, in r²SCAN+rVV10 without spin, then relaxed each glass's atoms and volume at 0 K. Springs kept the hot anions from pairing. So fast a quench leaves more disorder than a real glass has, and the composition may really crystallise or unmix.", "cells": 6, "density": {"method": "The volume that VASP's r²SCAN+rVV10 gave after the learned potential's quench.", "known_error": "It was 4% from the measured density (root mean square) in 45 oxide glasses and dense films.", "g_per_cm3": 6.37}, "thermal_conductivity": {"method": "Calculated by the harmonic theory of Allen and Feldman, in r²SCAN+rVV10 without spin, by our plane-wave PAW DFT code. That relaxed each cell's atoms again at its volume, to 0.003 eV/Å, and found its force constants by perturbation theory, at 500 eV and Γ. They were interpolated to 4×4×4 wavevectors, with the long-ranged forces of the Born charges. A mode's diffusivity sums its couplings to the others by the heat flux, and we gave that sum's delta function a Gaussian's standard deviation of 0.98 to 1 meV, which is four spacings of the lower half of the modes. The modes have Bose–Einstein statistics, and the structure is frozen at every temperature. Anharmonicity, the long free paths of sound waves, any electrons' heat and a film's interfaces are left out.", "known_error": "It usually reads low, and it failed its check on films. For about 55 bulk oxide glasses at room temperature, it gave a median 0.8 of the measured value, and 0.65 to 1.1 for eight in ten. About a quarter of those were measured as diffusivities, which we multiplied by our own heat capacities. For 19 oxide and nitride films the median was 0.8 too, but that range was 0.5 to 1.6, and it predicted the changes between one laboratory's films no better than assuming none. In–Zn and In–Ga–Zn oxides read 0.45 to 0.75, and no oxide of Hf or Zr could be checked. Other temperatures are nearly unchecked, and the cold values can be much lower still, as Si₃N₄'s was at 100 K.", "numerical_tests": "In tests on three to fourteen oxide cells each, other k-points, a higher cutoff or HSE06 moved the value at 300 K by under 2%. Twice the atoms moved Al₂O₃'s by 2%, and SiO₂'s by −1 ± 8%. VASP's force constants, with our own sum, agreed within 3% in two cells.", "at_300_k_w_per_m_k": 0.762, "its_standard_error_over_the_cells": 0.009, "by_cell_at_300_k_w_per_m_k": {"1": 0.745, "2": 0.751, "3": 0.747, "4": 0.801, "5": 0.772, "6": 0.754}, "thermal_diffusivity_at_300_k_mm2_per_s": 0.306, "by_temperature_w_per_m_k": {"100 K": 0.438, "150 K": 0.57, "200 K": 0.659, "250 K": 0.72, "300 K": 0.762, "400 K": 0.812, "500 K": 0.84, "600 K": 0.856}}, "minimum_thermal_conductivity": {"method": "Cahill and Pohl's formula, for comparison, with the speeds of sound from Voigt's averages of VASP's r²SCAN+rVV10 elastic constants. For those a learned potential proposed how the ions follow a strain.", "known_error": "For about 75 oxides and nitrides, the value at 300 K was a median 1.0 times the measured one, and 0.7 to 1.6 for eight in ten. Such cells' Young's moduli average about a fifth under the measured ones, so the speeds are probably a tenth low.", "longitudinal_and_transverse_speeds_km_per_s": [4.89, 2.48], "at_300_k_w_per_m_k": 0.89, "at_high_temperature_w_per_m_k": 0.99}, "thermodynamics": {"method": "Our harmonic sums over the same r²SCAN+rVV10 modes of our DFT code, at constant volume.", "known_error": "They weren't checked against measurements. They leave out anharmonicity, expansion, the glass transition and the configurational entropy.", "heat_capacity_j_per_g_k": {"100 K": 0.176, "150 K": 0.255, "200 K": 0.315, "250 K": 0.359, "300 K": 0.391, "400 K": 0.431, "500 K": 0.453, "600 K": 0.467}, "vibrational_entropy_at_300_k_j_per_k_and_mole_of_atoms": 21.8, "zero_point_energy_mev_per_atom": 63.2}, "vibrations": {"method": "Our sums over the same harmonic r²SCAN+rVV10 modes and Allen–Feldman diffusivities of our DFT code, with the cells pooled. A participation ratio is 1 where all atoms share a mode's energy equally.", "known_error": "They weren't checked against measurements. In four cells of various glasses, VASP's wavenumbers agreed within about 5 cm⁻¹ (root mean square). So small a cell describes the lowest band poorly, and overstates a localised mode's participation ratio.", "columns": ["per cent of the modes", "their mean diffusivity in mm²/s", "per cent of the conductivity at 300 K", "their mean participation ratio at Γ", "per cent of the infrared intensity at Γ, by the Born charges of every cell"], "by_wavenumber_per_cm": {"0 to 50": [2.1, 0.739, 6.6, 0.19, 0.3], "50 to 100": [9.3, 0.472, 18.2, 0.28, 1.6], "100 to 150": [11.6, 0.413, 19.6, 0.33, 2.8], "150 to 200": [10.1, 0.362, 14.5, 0.38, 4.7], "200 to 250": [8.5, 0.266, 8.6, 0.38, 5.7], "250 to 300": [7.6, 0.21, 5.8, 0.36, 7.1], "300 to 350": [6.9, 0.214, 5.1, 0.3, 9.8], "350 to 400": [5.8, 0.219, 4.1, 0.25, 11.0], "400 to 450": [5.7, 0.227, 3.9, 0.24, 14.1], "450 to 500": [6.1, 0.234, 4.0, 0.24, 13.6], "500 to 550": [6.2, 0.225, 3.5, 0.23, 9.4], "550 to 600": [5.8, 0.207, 2.8, 0.21, 7.2], "600 to 650": [5.0, 0.168, 1.8, 0.18, 4.7], "650 to 700": [4.6, 0.126, 1.1, 0.13, 4.5], "700 to 750": [3.1, 0.077, 0.4, 0.07, 2.4], "750 to 800": [1.3, 0.03, 0.1, 0.04, 1.0], "800 to 850": [0.2, 0.009, 0.0, 0.02, 0.2]}}, "dielectric_response": {"method": "Perturbation theory in r²SCAN+rVV10 by our DFT code, on a shifted 2×2×2 mesh, with the ions' part from the harmonic modes at Γ. One soft mode can dominate that part in a cell, so these are medians over every cell.", "known_error": "These weren't themselves checked against measurements. In 356 oxide cells both constants were a median 2% above those of a method in VASP, whose static constant erred by about 25% against measured oxides. That one was 1.6 to 1.8 times too high for five of nine films with much La or Zr, and only 0.4 to 0.6 of the four highest measured constants, those of Nb₂O₅, SrTa₂O₆, LaLuO₃ and a bismuth borate.", "electronic_dielectric_constant": 4.26, "static_dielectric_constant": 15.8, "mean_born_charges_e": {"Ga": 2.94, "In": 3.24, "O": -2.1}}, "notes_on_the_results": {"remarks": ["2 of the 6 melts showed Bragg peaks at first, and ended amorphous only when cooled again, faster."]}, "run_times": ["r²SCAN+rVV10 relaxation, perturbation theory with a field and Allen–Feldman sums in our DFT code, 6 runs (100 atoms): 626 to 822 s each on 16 vCPUs (AMD EPYC)."]}